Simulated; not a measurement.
{"conductor": "Mo (bcc)", "boundary": "Σ5 (210)[001] symmetric tilt boundary", "disorientation_deg": 36.9, "guest": "S", "series": ["The resistance that guests add to the Σ5 (210)[001] symmetric tilt boundary of Mo (bcc)", "The resistance that S adds to conductors' grain boundaries"], "method": "Landauer transmission at zero bias between two semi-infinite perfect crystals, from plane-wave PAW DFT in our DFT code, in r²SCAN, PBEsol and LAK (the meta-GGA of Lebeda, Aschebrock and Kümmel), all on one structure. The junction's potential comes from a slab of 277 atoms, with about 15 Å or more of each crystal, k-points that span 38 Å or more, a Gaussian smearing of 0.1 eV and no search for lower electronic states. Each crystal's potential comes from a bulk run of its own. The plane waves fade out smoothly around 450 eV in r²SCAN, 300 eV in PBEsol and 570 eV in LAK. The conductance per area, G, is averaged over the electrons' energies at 300 K, with the atoms at rest, and is summed over 352 inequivalent k-points in r²SCAN, which the program refined. With G₁ and G₂ the perfect crystals' ballistic conductances, the specific resistance is 1/G − (1/G₁ + 1/G₂)/2, a formula that takes the arriving electrons' directions to be randomised. 1 fΩ m² is 10⁻¹⁵ Ω m². Those sizes and methods are of the cell with 1.13 guests per nm². The clean boundary has the same cutoffs, in its own repeat.", "structure_found_by": "The clean boundary is flat, ordered and at 0 K. 8,089 trials on interatomic potentials, ranked by the learned potential PET-MAD, proposed its forms. r²SCAN relaxed the best in a periodic bicrystal, whose boundaries are about 13 Å apart, and this is the lowest that ended soundly, or the simplest that ties with it. It was then set between two perfect crystals at r²SCAN's lattice, which were held at the offset of that bicrystal's grains, and r²SCAN relaxed the 19 Å between them again, in a slab with about 7 Å or more of each. At 1.13 guests per nm², a learned potential proposed the guest's sites, r²SCAN relaxed 9 of them, and the lowest sound one was taken. Every cell was relaxed as a bicrystal with guests at one of its two boundaries, whose grains could part and slide, and then between perfect crystals as the clean one was. The guests are an ordered array, and not a random one. The dilute guest had no moment over 0.1 μB, so no cell has spin.", "tests": "On 15 ordered grain boundaries in 11 conductors, 25 Å of each crystal in the slab changed the resistance by at most 0.5%. Relaxing a region about 10 Å thicker around each of those boundaries changed its resistance by at most 2%. As a second code, SIESTA with TBtrans repeated 200 of our smaller ordered boundaries in PBEsol, on the same structures and by the same formula. Of those, 95 had a guest, and 183 were drawn at random. It gave no result on 2 more. Our DFT code's whole resistance differed from SIESTA's by a median 1.3%, and by at most 20%. In seven null tests, in which the guest was the host's own atom in a shaken supercell, the resistance came within 1.5% of the clean boundary's, and our margin for a real change is twice that. Without the refined run, what the guests add in the main method moved by a median 0.2% of the clean boundary's resistance, and by at most 3%, in 51 cells of 19 cases. A null test at copper's coherent twin was then 3.6% off, so without that run the margin is 7% at a boundary that reflects under a tenth.", "lab_check": "We found no usable measurement of what a known amount of an impurity adds to a boundary's resistance. On elemental metals' clean boundaries this method missed its lab check, as in earlier studies, since real polycrystals resisted up to several times as much.", "the_dilute_site": {"about": "In r²SCAN, PBEsol and RPBE, on r²SCAN's structures, scaled to each method's lattice, at a fixed length and at 0 K. A negative energy favours the boundary over the guest's lowest site in the bulk. In 20 tests, twice the area moved such an energy by about 0.04 eV on average (3 to 6% of the mean size), and by 0.2 eV at most. The lab check above isn't of these energies.", "sort": "in place of Mo", "distance_from_the_boundary's_plane_A": 0.65, "segregation_energy_eV": {"r²SCAN": -2.7, "PBEsol": -2.45, "RPBE": -2.4}}, "by_coverage": [{"guests_per_nm2": 1.13, "guests'_spacing_along_their_rows_and_between_those_A": [7.0, 12.6], "doubts": ["Some of these results are doubtful; see the notes after them."], "results": {"r²SCAN": {"specific_resistance_fOhm_m2": 0.964, "conductance_per_fOhm_m2": 0.5588, "perfect_crystal's_ballistic_conductance_per_fOhm_m2": 1.21, "percent_of_channels_reflected": 53.9, "program's_estimate_of_the_k_sum's_error_in_the_conductance_percent": 0.7}, "PBEsol": {"specific_resistance_fOhm_m2": 0.909, "conductance_per_fOhm_m2": 0.5855, "perfect_crystal's_ballistic_conductance_per_fOhm_m2": 1.25, "percent_of_channels_reflected": 53.3, "program's_estimate_of_the_k_sum's_error_in_the_conductance_percent": 0.8}, "LAK": {"specific_resistance_fOhm_m2": 1.03, "conductance_per_fOhm_m2": 0.5289, "perfect_crystal's_ballistic_conductance_per_fOhm_m2": 1.17, "percent_of_channels_reflected": 54.7, "program's_estimate_of_the_k_sum's_error_in_the_conductance_percent": 0.8}}, "clean_boundary's_specific_resistance_fOhm_m2": {"r²SCAN": 0.946, "PBEsol": 0.907, "LAK": 0.991}, "added_resistance_fOhm_m2": {"r²SCAN": 0.019, "PBEsol": 0.002, "LAK": 0.042}, "added_as_percent_of_the_clean": {"r²SCAN": 2, "PBEsol": 0, "LAK": 4}, "agreement": "The change is within our margin of 3% in some of the methods.", "in_r²SCAN": {"guest's_neighbours_within_1.25_times_its_shortest_bonds_A": {"Mo": [2.41, 2.45, 2.46, 2.5, 2.51, 2.55, 2.68, 2.69, 2.92, 2.92]}, "widening_over_the_clean_boundary_A": -0.03, "grains'_slide_from_the_start_A": 0.17, "largest_change_in_a_distance_under_3.5_A_from_the_start_A": 0.06, "guest's_Bader_charge_e": -1.26}, "notes_on_the_results": {"doubts": ["In r²SCAN and PBEsol and LAK this cell or the clean one lacks the second, refined self-consistent run, so their difference is less sure."]}}], "the_boundary": {"about": "In r²SCAN, for the clean boundary in the periodic bicrystal. A bond joins atoms within 3.8 Å. An atom is disturbed if its neighbours lie, as a root mean square, over a tenth of the shortest bond from their places in either grain.", "lattice_constants_A": [3.151, 3.151, 3.151], "energy_J_m2": 2.16, "excess_volume_A3_per_A2": 0.24, "repeat's_area_A2": 88.8, "the_boundary's_plane_is": "no mirror or glide plane", "disturbed_atoms_per_nm2": 34.9, "net_bonds_missing_per_nm2": 2.3, "shortest_distances_A": {"bicrystal": {"Mo–Mo": 2.51}, "bulk": {"Mo–Mo": 2.73}}}, "structure_at_1.13_guests_per_nm2": {"guest's_place_among_the_atoms_between_counted_from_0": 52, "repeat_in_the_plane_A": [[12.6031, 0.0, 0.0], [0.0, 7.0453, 0.0]], "lower_crystal": {"fills_the_heights_below_A": 3.377, "vectors_A": [[3.1508, 0.0, 0.0], [0.0, 7.0453, 0.0], [-1.5754, 2.1136, 0.7045]], "atoms_A": [["Mo", 2.384, -0.001, 6.548]]}, "atoms_between_A": [["Mo", 8.683, 5.638, 3.73], ["Mo", 11.833, 5.634, 3.724], ["Mo", 2.385, 5.634, 3.724], ["Mo", 5.535, 5.638, 3.73], ["Mo", 7.108, 0.708, 4.443], ["Mo", 10.255, 0.707, 4.438], ["Mo", 0.807, 0.701, 4.427], ["Mo", 3.962, 0.707, 4.438], ["Mo", 5.535, 2.819, 5.145], ["Mo", 8.681, 2.819, 5.145], ["Mo", 11.834, 2.812, 5.138], ["Mo", 2.382, 2.812, 5.138], ["Mo", 3.962, 4.936, 5.843], ["Mo", 7.107, 4.943, 5.85], ["Mo", 10.252, 4.936, 5.843], ["Mo", 0.806, 4.934, 5.831], ["Mo", 11.826, -0.003, 6.54], ["Mo", 2.387, -0.003, 6.541], ["Mo", 8.675, 0.006, 6.567], ["Mo", 5.537, 0.006, 6.568], ["Mo", 0.804, 2.094, 7.24], ["Mo", 10.252, 2.109, 7.261], ["Mo", 3.959, 2.109, 7.261], ["Mo", 7.105, 2.123, 7.266], ["Mo", 11.825, 4.21, 7.915], ["Mo", 2.385, 4.21, 7.916], ["Mo", 8.681, 4.225, 7.954], ["Mo", 5.529, 4.225, 7.956], ["Mo", 0.803, 6.351, 8.618], ["Mo", 10.247, 6.365, 8.672], ["Mo", 3.961, 6.365, 8.674], ["Mo", 7.104, 6.373, 8.688], ["Mo", 11.827, 1.355, 9.389], ["Mo", 2.379, 1.355, 9.389], ["Mo", 8.67, 1.397, 9.411], ["Mo", 5.536, 1.397, 9.414], ["Mo", 0.8, 3.462, 9.96], ["Mo", 10.268, 3.523, 10.014], ["Mo", 3.936, 3.524, 10.015], ["Mo", 7.103, 3.564, 10.024], ["Mo", 11.885, 5.64, 10.646], ["Mo", 2.316, 5.64, 10.647], ["Mo", 8.739, 5.671, 10.773], ["Mo", 5.472, 5.67, 10.778], ["Mo", 10.28, 0.743, 11.669], ["Mo", 3.916, 0.742, 11.671], ["Mo", 7.097, 0.707, 11.669], ["Mo", 11.841, 2.829, 12.009], ["Mo", 2.354, 2.828, 12.009], ["Mo", 8.688, 2.987, 12.035], ["Mo", 5.509, 2.988, 12.036], ["Mo", 0.794, 0.47, 12.322], ["S", 0.793, 4.97, 12.459], ["Mo", 11.029, 5.475, 13.125], ["Mo", 3.149, 5.48, 13.131], ["Mo", 8.461, 5.457, 13.297], ["Mo", 5.713, 5.458, 13.305], ["Mo", 10.206, 3.091, 14.1], ["Mo", 0.791, 3.206, 14.105], ["Mo", 3.98, 3.092, 14.099], ["Mo", 7.092, 3.045, 14.1], ["Mo", 11.808, 0.947, 14.559], ["Mo", 2.375, 0.949, 14.561], ["Mo", 8.679, 0.906, 14.56], ["Mo", 5.503, 0.908, 14.562], ["Mo", 0.788, 5.962, 15.201], ["Mo", 10.215, 5.917, 15.491], ["Mo", 3.963, 5.917, 15.496], ["Mo", 7.09, 5.915, 15.537], ["Mo", 11.807, 3.815, 16.092], ["Mo", 2.373, 3.815, 16.093], ["Mo", 8.647, 3.774, 16.137], ["Mo", 5.533, 3.774, 16.138], ["Mo", 0.787, 1.666, 16.741], ["Mo", 10.24, 1.663, 16.793], ["Mo", 3.936, 1.663, 16.794], ["Mo", 7.089, 1.658, 16.808], ["Mo", 11.836, 6.628, 17.469], ["Mo", 2.339, 6.629, 17.47], ["Mo", 8.665, 6.618, 17.522], ["Mo", 5.512, 6.618, 17.523], ["Mo", 0.785, 4.504, 18.165], ["Mo", 10.243, 4.492, 18.226], ["Mo", 3.931, 4.492, 18.228], ["Mo", 7.087, 4.475, 18.256], ["Mo", 11.815, 2.389, 18.889], ["Mo", 2.357, 2.389, 18.89], ["Mo", 8.666, 2.377, 18.915], ["Mo", 5.506, 2.377, 18.916], ["Mo", 0.784, 0.274, 19.582], ["Mo", 10.246, 0.273, 19.615], ["Mo", 3.925, 0.273, 19.615], ["Mo", 7.086, 0.267, 19.626], ["Mo", 5.505, 5.202, 20.33], ["Mo", 2.353, 5.208, 20.311], ["Mo", 11.817, 5.208, 20.311], ["Mo", 8.665, 5.202, 20.33], ["Mo", 7.084, 3.083, 21.034], ["Mo", 3.928, 3.086, 21.023], ["Mo", 0.782, 3.093, 21.006], ["Mo", 10.24, 3.086, 21.023], ["Mo", 8.662, 0.976, 21.731], ["Mo", 5.505, 0.976, 21.732], ["Mo", 2.353, 0.979, 21.723], ["Mo", 11.814, 0.979, 21.723], ["Mo", 10.238, 5.906, 22.433], ["Mo", 7.083, 5.905, 22.439], ["Mo", 3.927, 5.906, 22.433], ["Mo", 0.781, 5.91, 22.426]], "upper_crystal": {"fills_the_heights_above_A": 22.785, "vectors_A": [[-3.1508, 0.0, 0.0], [0.0, -7.0453, 0.0], [1.5754, -2.1136, 0.7045]], "atoms_A": [["Mo", 3.931, 0.27, 19.614]]}}, "run_times": ["r²SCAN relaxation between two leads, in our DFT code (189 atoms): 23 s on one H200.", "r²SCAN relaxation of a bicrystal and its third vector, in our DFT code, 2 runs (146 atoms): 109 to 345 s each on 32 vCPUs (AMD EPYC 9755, Intel Xeon).", "r²SCAN relaxation between two leads, in our DFT code (189 atoms): 1,404 s on 32 vCPUs (AMD EPYC 9755).", "r²SCAN transmission in our DFT code, 2 runs (277 atoms): 12,319 to 17,002 s each on 32 vCPUs (AMD EPYC, Intel Xeon).", "PBEsol transmission in our DFT code (277 atoms): 12,284 s on 32 vCPUs (AMD EPYC 9755).", "LAK transmission in our DFT code, in which at least one calculation stopped for want of memory: 1,050 s on 32 vCPUs (AMD EPYC 9755).", "LAK transmission in our DFT code (277 atoms): 22,745 s on 32 vCPUs (Intel Xeon).", "PBEsol transmission in our DFT code (277 atoms): 560 s on one H100.", "transmission in our DFT code, with no result as it passed its time limit: 36,004 s on 32 vCPUs (Intel Xeon).", "LAK transmission in our DFT code (277 atoms): 620 s on one H100."]}